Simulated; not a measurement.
{"formula": "CrCoSi2", "space_group": "P2_1", "property": "relaxed structure and formation energy", "method": {"name": "r²SCAN", "program": "dft", "known_error": "On magnetic metals in our tests, it missed measured formation enthalpies by 0.08 eV per atom and volumes by 2% on average. Its competing phases and elements may have used any of our builds. Put on one zero, their energies agreed within 0.13 meV per atom in nine of ten, but about one magnetic run in fifty ended in another state."}, "notes": ["A learned potential took the relaxation's first steps, and DFT finished it. No distortion of lower symmetry was looked for, except any that an order of spins or orbitals brings, so the crystal may be unstable against one.", "The hull is built from a list of measured and predicted phases of these elements, in the same method. Most of those were relaxed by a learned potential and then loosely by DFT, which in a few left the potential's cell as it was.", "In our tests the cohesive energies of 22 transition metals missed by 0.4 eV per atom on average, and a compound carries its elements' errors in proportion.", "The states at the Fermi level are averaged over about 0.1 eV.", "A label such as Si1 counts that element's sites, in the structure's order.", "Our list of phases has no other structure of this formula, so none was compared.", "The relaxed crystal is itself among the listed phases, one from the Materials Project.", "r²SCAN puts the magnetic metals Cr, Fe and Co too low in energy beside many of their compounds, so one that has been made can seem unstable, most of all where that element is among its competing phases. In our tests, the formation energies of CoSb, Co₂P, Zr₂Co, HfCo₂, FeGe, FeSi and Cr₃Si lay about 0.1 to 0.2 eV per atom above measured ones, but those of Pt's alloys with Cr or Fe (CrPt₃, FePt, FePt₃ and Fe₃Pt) lay about as far below.", "r²SCAN can give a metal moments that are too large, or that the real one lacks, and can choose the wrong order."], "values": {"formation_energy_eV_per_atom": -0.272, "energy_above_hull_meV_per_atom": 91, "cohesive_energy_eV_per_atom": 4.66, "band_gap_eV": 0.0, "states_at_fermi_level_per_eV_per_atom": 0.42, "unenhanced_sommerfeld_coefficient_mJ_per_K2_per_mol_of_atoms": 0.98, "density_g_per_cm3": 6.14, "volume_Å3_per_atom": 11.3, "magnetic_order": "ferromagnetic", "kind_of_order_is_decided_in_this_method": true, "net_moment_μB_per_formula_unit": 0.8, "dimensions_of_bonding": 3, "is_polar": true, "nearest_neighbours_Å": {"Co–Si": 2.25, "Cr–Si": 2.33}, "neighbours": {"Cr": "7 Si at 2.33 to 2.52 Å, 2 Cr at 2.64 Å and 4 Co (2 at 2.76, 1 at 2.81 and 1 at 2.84 Å)", "Co": "7 Si at 2.25 to 2.52 Å, 2 Co at 2.72 Å and 4 Cr (2 at 2.76, 1 at 2.81 and 1 at 2.84 Å)", "Si1": "3 Co (1 at 2.25, 1 at 2.38 and 1 at 2.50 Å), 4 Cr at 2.36 to 2.52 Å and 6 Si at 2.69 to 2.89 Å", "Si2": "4 Co at 2.31 to 2.52 Å, 3 Cr (1 at 2.33, 1 at 2.38 and 1 at 2.51 Å) and 6 Si at 2.74 to 2.89 Å"}, "lowest_mixture_of_other_formulas": [{"formula": "CrSi2", "space_group": "I4/mmm", "share_of_atoms": 0.375, "formation_energy_eV_per_atom": -0.267, "structure_is_from": "the Materials Project"}, {"formula": "CrCoSi", "space_group": "Pnma", "share_of_atoms": 0.375, "formation_energy_eV_per_atom": -0.382, "structure_is_from": "the Materials Project"}, {"formula": "CoSi", "space_group": "P2_13", "share_of_atoms": 0.25, "formation_energy_eV_per_atom": -0.479, "structure_is_from": "the Materials Project"}], "energy_above_that_mixture_meV_per_atom": 91}, "structure": {"cell": {"a": 4.527, "b": 4.415, "c": 4.524, "beta": 90.28}, "sites": [["Cr", "2a", 0.1004, 0, 0.1253], ["Co", "2a", 0.3907, 0.776, 0.6378], ["Si", "2a", 0.094, 0.4817, 0.3588], ["Si", "2a", 0.4146, 0.295, 0.8396]], "relaxed_in": "r²SCAN", "before_relaxation": {"source": "a calculated one from the Alexandria database", "space_group": "P2_1", "cell": {"a": 4.562, "b": 4.449, "c": 4.565, "beta": 90.23}, "sites": [["Cr", "2a", 0.0995, 0, 0.1244], ["Co", "2a", 0.3914, 0.7759, 0.6383], ["Si", "2a", 0.0923, 0.4813, 0.3603], ["Si", "2a", 0.4157, 0.2946, 0.8396]]}}, "notes_on_the_results": {"notes": ["The formation energy is relative to antiferromagnetic bcc Cr, ferromagnetic fcc Co (lower in r²SCAN than its usual form) and diamond Si.", "The CrSi₂ in the mixture lies 21 meV per atom below a measured form, which is in space group P6_422 (COD 1532201)."]}, "run_times": {"relaxation_and_ground_state": ["The learned potential PET-OMat, first guess at the structure, which DFT may not use (8 atoms): 8 s on 4 vCPUs (AMD EPYC).", "r²SCAN single point, 2 runs (8 atoms): 15 s (96 k-points, spin-polarised) and 15 s (490 k-points, light settings) on 4 vCPUs (AMD EPYC).", "r²SCAN single point, 30 runs (spin-polarised): from 9 s (8 atoms, 480 k-points, light settings) to 1.9 min (32 atoms, 256 k-points) on 16 vCPUs, summing to 15 min.", "r²SCAN relaxation, 6 runs (spin-polarised): from 22 s (8 atoms, 360 k-points, 7 steps) to 2.0 min (16 atoms, 192 k-points, 7 steps) on 16 vCPUs, summing to 6.1 min.", "r²SCAN single point, 2 runs (spin-polarised, light settings): 73 s (8 atoms, 490 k-points) and 5.5 min (16 atoms, 252 k-points) on 16 vCPUs (AMD EPYC).", "r²SCAN single point with band energies (8 atoms, 1,024 k-points, bands at 638 k-points, spin-polarised): 41 s on 16 vCPUs (AMD EPYC).", "Together these used 7.7 vCPU-hours."]}}